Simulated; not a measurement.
{"film": "amorphous InGaZnO₄ of low density (4.75 g/cm³)", "defect": "one added O", "series": "Added O atoms in amorphous InGaZnO₄ of low density (4.75 g/cm³), from site to site", "method": "Plane-wave PAW DFT in our DFT code, at the one k-point (¼, ¼, ¼) and at the film's own fixed lattice. r²SCAN found the structures, with the middle of a smooth cutoff at 330 eV in the searches and then at 540 eV. HSE06, DD-PBE0 and HISS are single points at those structures, at 510 eV. DD-PBE0 has 1/ε∞ = 0.337 of exact exchange, by the film's calculated ε∞, and HISS is a double range-separated hybrid. An even number of electrons was relaxed without spin, and then tested for a lower magnetic state in r²SCAN, but in the hybrids only at a peroxide's saddles with a narrow gap. \"HSE06, relaxed\" is no single point, but has each structure converged again in HSE06. At each charge DFT relaxed starting structures about the site. Where a first round of those gave a form of the wanted sort, with an even number of electrons, a learned potential proposed more. The lowest form of that sort was taken, which needn't be the lowest in the cell. Where hops were searched, it then settled, step by step, into any lower minimum that it reaches with its charge kept, either over less than 0.2 eV or, if that minimum is no hop away, by a way no higher than its lowest hop. The film wasn't annealed about it. At −2 the added O is an oxide ion like the rest, and is taken to be the one that is left over when all O are matched to the perfect film's sites by the least movement. At 0 two O are bonded, as a peroxide. The first starts lay within about 3.5 Å of the chosen O, and were followed wherever they relaxed to. The charge −1, which has one hole within 4.2 Å of the added O, was searched from their forms. A single hole counts as trapped if two atoms have at least 0.45 of its spin in r²SCAN, by Hirshfeld's moments. r²SCAN tends to spread a hole, and to distort the film too little about it. It may find none where a hybrid would, and the hybrids' single points may bind one too weakly. That, or a missed form, would make the correlation energy U too low. So a hole was also relaxed in HSE06 directly, with the metals pushed back from one O near the defect, and the spin set there. It began from r²SCAN's lowest minimum, or from the form with no hole, and r²SCAN's starts may include its result. In \"HSE06, relaxed\", levels and comparisons between sites take the lower of the two forms, unless that hole went over 4.2 Å away. Where it's over 0.1 eV the lower, those comparisons leave out the other methods' values that involve this charge, as a film's means always do. They leave out those values in every method where HSE06's hole didn't stay at the defect, and r²SCAN's lies over 0.2 eV above one that spread or went elsewhere. A formation energy has the Fermi level at the same method's conduction edge, counts O from ½O₂ at rest, and has Kumagai and Oba's correction for a charge's images. A level (q/q′) is the Fermi level at which those charges' lowest forms tie. Unless they say otherwise, levels are counted from the same method's conduction edge in the perfect cell, with its atoms at rest, so a positive one is in the band. The valence edge is that cell's highest filled level, and a level under it means that the holes would rather be in the band. Two charges' forms may lie at different places, and what is calculated from both then includes the energy of that move. The edges are from a 2×2×2 mesh through Γ. Electrons that spread over more than a quarter of the atoms are the band's, and give no value. Atoms' charges and spins, lengths and harmonic wavenumbers are r²SCAN's, the last with all but the defect's own atoms held. A free energy adds the ideal gases, those atoms' modes and an O₂'s spin states, less the chosen O's three modes for each O of the film that those atoms include or replace, and no other change in the film's vibrations or edges. To see whether the glass itself had relaxed, each of r²SCAN's forms was undone and relaxed, which can miss a gain. A form one hop away wasn't, and may include one. It's the end of a hop that was recorded, and others may end lower. In, Ga and Zn count as bonded to O, F or N within 2.65, 2.35 and 2.5 Å, and to Cl within 0.35 more. Two anions are bonded within 2.1 Å, or 2.3 with Cl. A metal's count of O leaves out an added O₂. Its bond to O is broken or made if it passes that length by 0.15 Å on both sides. Coordinates are in Å from the middle of the defect's anions, or from the O that has most of a lone hole, as are a form's distances to the chosen site and to other forms. The film's change leaves out any atom that is added or taken out, with its bonds.", "film's_making": "The film is modelled by 8 cubic, periodic and stoichiometric cells of 168 atoms, with no surface and no hydrogen of their own. A learned potential cooled each from a melt, at 10 K/ps from 1,900 to 700 K, in a swollen box that it then released, which left it less dense, with wider voids. r²SCAN relaxed the cells to zero pressure, though a cube keeps a shear stress of about 1 GPa, and aged them: it put a vacancy (neutral, and +2) or a proton at each O, or a hydride beside each metal atom, relaxed, undid that and relaxed again, and kept any form that was over 0.04 eV lower with no O–O or metal–metal bond. A wider search can still find lower ones. A sputtered or ALD film isn't made so, and its structure may differ.", "known_errors": "At 30 sites of ten such defects in three compositions, r²SCAN's search was repeated with up to twice the starts and other random shakes. Of their 55 forms, 51 kept their energy within 0.05 eV. The other four differed by 0.3 to 0.5 eV (20 to 35% of r²SCAN's mean gap), two each way, so a search can miss a lower form. In cells four times as large, relaxed again in r²SCAN at the lower cutoff and with no new search, 55 formation energies moved by 0.13 eV, and 39 levels by 0.12 (root mean squares; both about 9% of that gap). Those of charged added O, of two holes and of two trapped electrons moved by up to 0.5. At the same structures, 16 r²SCAN levels differed in VASP by 0.04 eV, and 47 formation energies by 0.08 (root mean squares; 3 and 6% of that gap). From each method's conduction edge, 27 two-electron levels of added O, and of N, F or Cl in an O's place, lay on average 0.60 eV higher in r²SCAN than in the RPA with G₀W₀'s edge, and 0.42 higher in HSE06 (20 and 14% of G₀W₀'s gap). DD-PBE0's and HISS's differed from the RPA's by 2 and 4% of it (root mean squares).", "lab_check": "No energy or level of this defect in an amorphous film was compared with a measurement, so those and their trends with composition are unchecked. We found no sound measured energy of a peroxide of In, Ga or Zn. In crystals, the enthalpies of making Li₂O₂, SrO₂ and BaO₂ from their metals' oxides and O₂ were compared with measured ones, at 298 K and with r²SCAN's harmonic modes. HSE06's were too high by 0.29 eV for each added O (a root mean square; 49% of their size), which misses our bar of 0.2 eV, DD-PBE0's by 49%, HISS's by 41% and r²SCAN's by 27%. HSE06's changes between metals were off by 17% of the measured changes, within our bar of 50%. HSE06's gap of amorphous InGaZnO₄ is 21% under measured ones, and DD-PBE0's and HISS's are 8 to 9% over.", "cell": {"atoms": "In24 Ga24 Zn24 O96", "side_Å": 13.98, "film's_density_g/cm³": 4.75}, "site": "cell 8, site 99, an O that was chosen at random, apart from its cell's others", "cell's_gap_eV": {"r²SCAN": 1.48, "HSE06": 2.58, "DD-PBE0": 4.12, "HISS": 3.45, "HSE06, relaxed": 2.63}, "calculated_static_permittivity_in_the_correction": 8.0, "charges": [{"charge": "0", "starting_structures": "51", "it_is": "a peroxide ion", "bonds": ["O–O at 1.482 Å"], "its_anions": [{"atom": "O", "its_metals_(and_how_many_O_each_has)": "Zn at 2.01 Å (4 O), In at 2.25 Å (5 O)", "Bader_charge_e": -0.66}, {"atom": "O", "its_metals_(and_how_many_O_each_has)": "Ga at 1.90 Å (4 O), In at 2.27 Å (5 O)", "Bader_charge_e": -0.76}], "from_the_chosen_site_Å": 3.9, "film's_change": {"furthest_move": "Zn by 0.46 Å", "bonds_broken": "1 Zn–O"}, "atoms_within_3.5_Å_xyz": "O 0.11 0.25 -0.69; O -0.11 -0.25 0.69; Ga -1.88 0.16 1.24; Zn 0.95 -1.36 -1.54; In 2.07 1.29 -1.04; O 2.67 -0.75 -0.68; O -1.91 1.99 0.93; In 0.49 -1.80 2.24; O -1.77 -1.21 2.43; O -3.24 -0.10 0.02; In -2.66 1.65 -1.07; O 1.43 3.04 -0.10; O 0.27 -3.11 -1.27; O 2.36 -0.91 2.25; O -1.98 0.70 -2.79", "its_own_atoms'_wavenumbers_cm⁻¹": [878, 528, 404, 331, 263, 135], "formation_energy_eV": {"r²SCAN": 0.55, "HSE06": 0.68, "DD-PBE0": 0.67, "HISS": 0.63, "HSE06, relaxed": 0.66}, "to_add_for_a_free_energy_eV": {"against": "0.2 bar of O₂"}}, {"charge": "−1", "starting_structures": "9, of which 8 trapped their charge on other atoms", "its_anions": [{"atom": "O", "its_metals_(and_how_many_O_each_has)": "Zn at 1.91 Å (4 O), In at 2.20 Å (5 O), In at 2.57 Å (6 O)", "Bader_charge_e": -0.87, "spin": 0.68}], "atoms_with_at_least_0.1_of_the_hole's_spin": [{"atom": "O", "its_metals_(and_how_many_O_each_has)": "Zn at 1.91 Å (4 O), In at 2.20 Å (5 O), In at 2.57 Å (6 O)", "Bader_charge_e": -0.87, "spin": 0.68, "is_the_defect's_own_atom": true}, {"atom": "O", "its_metals_(and_how_many_O_each_has)": "Ga at 1.85 Å (4 O), Zn at 1.96 Å (4 O), In at 2.09 Å (5 O)", "Bader_charge_e": -1.24, "spin": 0.11, "from_the_first_Å": 2.51, "is_the_defect's_own_atom": false}, {"atom": "O", "its_metals_(and_how_many_O_each_has)": "In at 2.04 Å (4 O), In at 2.09 Å (6 O), In at 2.12 Å (6 O)", "Bader_charge_e": -1.23, "spin": 0.11, "from_the_first_Å": 2.57, "is_the_defect's_own_atom": false}], "from_the_chosen_site_Å": 4.9, "film's_change": {"furthest_move": "O by 0.84 Å", "move_over_0.5_Å": "3 O and 1 Zn", "bonds_broken": "1 In–O and 1 Zn–O", "bonds_made": "1 In–O and 1 Zn–O"}, "atoms_within_3.5_Å_xyz": "O 0.00 0.00 0.00; Zn 0.54 -1.76 0.48; In 2.06 0.75 -0.02; O -0.01 -1.13 2.24; In -2.37 1.00 0.06; O -1.85 0.16 -1.78; O 1.64 0.97 -2.11; O -1.10 2.65 -0.50; O 2.58 -1.24 0.59; O -1.72 1.33 2.10; Ga -1.75 -0.53 2.48; O 1.51 2.49 1.04; In -0.73 1.80 -2.50; O -2.96 -0.75 1.05; In -1.72 -1.83 -2.19; In -0.43 2.94 1.71; O 0.16 -3.49 -0.10", "formation_energy_eV": {"r²SCAN": -0.1, "HSE06": 0.1, "DD-PBE0": -0.53, "HISS": -0.31, "HSE06, relaxed": 0.06}, "of_which_the_images'_correction_in_r²SCAN_eV": 0.16, "the_hole_as_it_relaxed_in_HSE06_directly,_with_that_method's_lengths_and_spins": {"its_anions": [{"atom": "O", "its_metals_(and_how_many_O_each_has)": "Ga at 1.83 Å (4 O), Ga at 1.86 Å (4 O), Zn at 2.04 Å (4 O)"}], "atoms_with_at_least_0.1_of_the_hole's_spin": [{"atom": "O", "its_metals_(and_how_many_O_each_has)": "Zn at 2.00 Å (4 O), In at 2.32 Å (6 O), In at 2.38 Å (6 O)", "spin": 0.81, "is_the_defect's_own_atom": false}, {"atom": "O", "its_metals_(and_how_many_O_each_has)": "Zn at 1.96 Å (4 O), Zn at 2.06 Å (4 O), In at 2.18 Å (6 O), In at 2.18 Å (6 O)", "spin": 0.14, "from_the_first_Å": 2.37, "is_the_defect's_own_atom": false}], "from_the_chosen_site_Å": 5.27, "from_the_other_charges'_forms_Å": {"0": 6.5, "−2": 0.1}, "film's_change": {"furthest_move": "O by 1.59 Å", "move_over_0.5_Å": "5 O and 2 Zn", "bonds_broken": "3 Ga–O and 4 Zn–O", "bonds_made": "1 In–O and 3 Zn–O"}, "formation_energy_eV": {"HSE06, relaxed": -0.14}, "notes": ["Here the hole went to an O 5.2 Å from the added one, so this form isn't counted in the levels."]}}, {"charge": "−2", "starting_structures": "39", "it_is": "an oxide ion", "its_anions": [{"atom": "O", "its_metals_(and_how_many_O_each_has)": "Ga at 1.84 Å (4 O), Ga at 1.86 Å (4 O), Zn at 2.03 Å (4 O)", "Bader_charge_e": -1.32}], "from_the_chosen_site_Å": 5.29, "film's_change": {"furthest_move": "O by 1.59 Å", "move_over_0.5_Å": "4 O and 2 Zn", "bonds_broken": "1 In–O, 3 Ga–O and 4 Zn–O", "bonds_made": "1 In–O and 3 Zn–O"}, "atoms_within_3.5_Å_xyz": "O 0.00 0.00 0.00; Ga 0.62 1.44 0.96; Ga -1.61 0.33 -0.87; Zn 0.87 -0.57 -1.74; O -0.96 -0.48 -2.41; O 1.55 2.50 -0.28; O 1.49 0.97 2.49; O -0.68 2.38 1.85; O -2.15 2.08 -0.88; O 3.13 -0.32 0.06; O 1.29 -2.49 -1.49; O -3.06 -0.72 -0.49; In 2.22 -2.30 0.52; Zn 2.98 1.23 -1.17; O 2.12 0.46 -2.72", "its_own_atoms'_wavenumbers_cm⁻¹": [670, 464, 318], "formation_energy_eV": {"r²SCAN": -1.17, "HSE06": -1.3, "DD-PBE0": -2.5, "HISS": -1.99, "HSE06, relaxed": -1.38}, "of_which_the_images'_correction_in_r²SCAN_eV": 0.59, "to_add_for_a_free_energy_eV": {"against": "0.2 bar of O₂"}}], "between_the_charges'_forms_in_r²SCAN_Å": {"0 and −1": 1.3, "0 and −2": 6.5, "−1 and −2": 6.1}, "levels_from_the_conduction_edge_eV": {"(0/−2)": {"r²SCAN": -0.86, "HSE06": -0.99, "DD-PBE0": -1.59, "HISS": -1.31, "HSE06, relaxed": -1.02}, "(0/−1)": {"r²SCAN": -0.65, "HSE06": -0.58, "DD-PBE0": -1.21, "HISS": -0.94, "HSE06, relaxed": -0.6}, "(−1/−2)": {"r²SCAN": -1.07, "HSE06": -1.4, "DD-PBE0": -1.96, "HISS": -1.68, "HSE06, relaxed": -1.43}}, "those_levels_over_the_valence_edge_eV": {"(0/−2)": {"r²SCAN": 0.62, "HSE06": 1.6, "DD-PBE0": 2.54, "HISS": 2.14, "HSE06, relaxed": 1.61}, "(0/−1)": {"r²SCAN": 0.83, "HSE06": 2.01, "DD-PBE0": 2.91, "HISS": 2.51, "HSE06, relaxed": 2.02}, "(−1/−2)": {"r²SCAN": 0.41, "HSE06": 1.18, "DD-PBE0": 2.16, "HISS": 1.78, "HSE06, relaxed": 1.19}}, "correlation_energy_U,_the_second_electron's_level_less_the_first's_eV": {"r²SCAN": -0.41, "HSE06": -0.83, "DD-PBE0": -0.75, "HISS": -0.73, "HSE06, relaxed": -0.83}, "stablest_of_these_charges_at_the_conduction_edge,_before_any_hop": {"r²SCAN": "−2", "HSE06": "−2", "DD-PBE0": "−2", "HISS": "−2", "HSE06, relaxed": "−2"}, "those_methods_agree_on_it": true, "notes": ["At charge −1, the film doesn't go back once the defect is undone, but in r²SCAN stays 0.07 eV over where it began.", "At charge −1, r²SCAN's search also reached a form that is 0.19 eV lower, but isn't counted, as it traps its charge on other atoms."], "note_on_the_runs": "A run of rough relaxations has up to four, with the time of all and the steps of the longest.", "run_times": ["rough r²SCAN relaxations of a search, in our DFT code, 37 runs (168 to 169 atoms): 186 to 3,048 s each on 4 vCPUs (AMD EPYC, Intel Xeon).", "relaxations with a learned potential, and not DFT, 2 runs (169 atoms): 8 to 12 s each on one shared H100.", "r²SCAN relaxation and single point, in our DFT code, 5 runs (168 to 169 atoms): 263 to 1,310 s each on 8 vCPUs (AMD EPYC, Intel Xeon).", "single points in HSE06, DD-PBE0, HISS, with the search for lower states, in our DFT code, 3 runs (169 atoms): 49 to 117 s each on one H100.", "HSE06 relaxation and single point, in our DFT code, 4 runs (169 atoms): 26 to 79 s each on one H100.", "r²SCAN force constants by finite differences, in our DFT code, 3 runs (168 to 169 atoms): 254 to 839 s each on 8 vCPUs (AMD EPYC, Intel Xeon).", "the molecule O₂ in each method, in our DFT code (2 atoms): 75 s on one H200.", "rough r²SCAN relaxations of a search, in our DFT code (168 atoms): 61 s on 8 vCPUs (AMD EPYC).", "single points in HSE06, DD-PBE0, HISS, with the search for lower states, in our DFT code (168 atoms): 52 s on one H200.", "HSE06 relaxation and single point, in our DFT code (168 atoms): 23 s on one H200.", "single points in r²SCAN, HSE06, DD-PBE0, HISS, with the search for lower states, in our DFT code (168 atoms): 151 s on one H200.", "single points in HSE06, with the search for lower states, in our DFT code (168 atoms): 49 s on one H200."]}